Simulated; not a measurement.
{"property": "binding energies and charge levels of a defect pair", "host": "monoclinic ZrO₂", "formula": "ZrO2", "space_group": "P2_1/c", "defect": "La on a site of Zr next to N on a site of O", "symbol": "La_Zr–N_O", "method": "The defects' values and the gaps are calculated by DFT, and not measured. The main ones are the hybrid HSE06's, with PBE0's and r²SCAN's beside them where those were obtained. The program is the DFT code, a plane-wave PAW code, at 420 eV, with one mean-value k-point in each supercell. In every functional the cell is held at r²SCAN's lattice, and the host's sites and the distances between them are r²SCAN's. At each charge r²SCAN relaxed many starts in the small cell (sites, bonds made or broken, spins and random moves), and the best of those in the main cell. HSE06 then relaxed the best few at the charges that might be stable, with further starts where a carrier might settle on one atom. PBE0, whose gap is wider, relaxed HSE06's lowest states again. Charged cells have Kumagai and Oba's correction (Phys. Rev. B 89, 195205), by our own code, with the static permittivity. Band edges are the perfect crystal's in the same functional, a hybrid's from a coarse mesh plus r²SCAN's change to a fine one, and they aren't shifted to the measured gap. As a check of the size, r²SCAN's lowest structures were relaxed again in the large cell. There is no spin–orbit coupling, dispersion term or vibrational energy. Each run's spin is collinear and fixed. Open shells with no net spin were tried only on dangling bonds in a covalent crystal, or where some moments had turned over by themselves. Holes on separate anions were mostly tried only with parallel spins, so their net spin is undecided.", "known_error": "Against 60 measured levels of pairs, most of them in Si and none a deep one in an oxide, this method's HSE06 missed by 0.09 eV on average and by at most 0.42, so close levels or spins may be in the wrong order, and 14 of the 60 came out metastable or at or beyond a band's edge. Against 18 measured binding energies HSE06 missed by 0.21 eV on average and by at most 0.74, nearly always binding too strongly. Other functionals' values weren't checked against measurements. Levels in wide-gap oxides and nitrides are probably less sure, since they move with the share of exact exchange. The large cell moved about 95% of r²SCAN's levels and bindings by 0.09 eV or less, though it tends to move a layered host's further. Searching 61 defects again, with three times the random moves, found a lower state in HSE06 for 5 of them, by 0.2 to 0.5 eV, and at 7 of 183 stable charges.", "definitions": "The two parts are nearest neighbours of their kinds of site, and an interstitial lies beside its partner or on an atom beside it. A binding energy is the separate parts' energy less the pair's, so it's positive where they attract. At a fixed charge the parts share it in the cheapest way that their counted states allow, which may leave a hole (h⁺) or an electron (e⁻) to the crystal. At a given Fermi level each has its own stable charge, and electrons come and go at that level. A neutral defect is the lowest of its neutral state and its charged ones with their carriers given to the crystal, at the band's edge or self-trapped. Each charge has the lowest sites, shape and spin that were found for it, so a level may join states on unlike sites. Levels are thermodynamic. Stable charges, structures and unlabelled values are HSE06's. A level at or just beyond an edge is of a localised state, and may lie inside the real gap, above all where HSE06's is too narrow. Another functional's values are for the same charges, from its own valence band, and may lie outside its own gap. They're left out where no such state was obtained in it, or its lowest isn't counted. A state isn't counted if a carrier has over 30% of its weight spread on the far half of the atoms, so shallow, hydrogen-like levels are missing, and such a donor or acceptor shows as charged across the gap. Nor is one in which the host breaks down at an extreme charge, by joining its anions with more holes than the parts bring or by further atoms leaving their sites, though most that have a milder charge's shape do count, as do most pairs with v_O at +2. Such states weren't searched in full. A state's energy is its cell's less the perfect cell's, with its electrons exchanged at the valence band's top and no reservoir for its atoms. Its nearest atoms are in Å from its middle. An atom's moment is the spin in its share of the cell, which can be a neighbour's dangling bond's. A small v is a vacancy.", "notes_with_values_in_HSE06_unless_they_name_another_method": ["Some of these results are doubtful; see the notes after them."], "band_gap_eV": {"HSE06": 5.21, "PBE0": 5.97, "r2SCAN": 4.16}, "binding_energies": {"at_fixed_charge": [{"reaction": "La_Zr(+1) + N_O(+5) → La_Zr–N_O(+6)", "doubt": "Undecided, since in HSE06 it would move by -1.0 eV with the rearranged states that aren't counted.", "binding_eV": {"HSE06": 1.31, "PBE0": 1.31, "r2SCAN": 0.89, "r2SCAN_in_the_large_cell": 0.9}}, {"reaction": "La_Zr(0) + N_O(+5) → La_Zr–N_O(+5)", "doubt": "Undecided, since in HSE06 it would move by -0.5 eV with the rearranged states that aren't counted.", "binding_eV": {"HSE06": 1.43, "PBE0": 1.44, "r2SCAN": 1.19, "r2SCAN_in_the_large_cell": 1.25}}, {"reaction": "La_Zr(-1) + N_O(+5) → La_Zr–N_O(+4)", "binding_eV": {"HSE06": 1.35, "PBE0": 1.36, "r2SCAN": 1.42, "r2SCAN_in_the_large_cell": 1.49}}, {"reaction": "La_Zr(-1) + N_O(+4) → La_Zr–N_O(+3)", "binding_eV": {"HSE06": 1.08, "PBE0": 1.09, "r2SCAN": 1.21, "r2SCAN_in_the_large_cell": 1.28}}, {"reaction": "La_Zr(-1) + N_O(+2) → La_Zr–N_O(+1)", "binding_eV": {"HSE06": 0.81, "PBE0": 0.81, "r2SCAN": 0.9, "r2SCAN_in_the_large_cell": 0.9}}, {"reaction": "La_Zr(-1) + N_O(+1) → La_Zr–N_O(0)", "binding_eV": {"HSE06": 0.7, "PBE0": 0.7, "r2SCAN": 0.73, "r2SCAN_in_the_large_cell": 0.72}}, {"reaction": "La_Zr(-1) + N_O(-1) → La_Zr–N_O(-2)", "binding_eV": {"HSE06": -0.37, "PBE0": -0.37, "r2SCAN": -0.37, "r2SCAN_in_the_large_cell": -0.37}}], "by_fermi_level_in_HSE06": [{"fermi_level": "the host's own trapped hole's", "reaction": "La_Zr(+2) + N_O(+5) + e⁻ → La_Zr–N_O(+6)", "doubt": "Undecided, since in HSE06 it would move by -0.9 eV with the rearranged states that aren't counted.", "binding_eV": {"HSE06": 1.21}}, {"fermi_level": "mid-gap", "reaction": "La_Zr(-1) + N_O(-1) → La_Zr–N_O(-2)", "binding_eV": {"HSE06": -0.37}}, {"fermi_level": "the conduction band's bottom", "reaction": "La_Zr(-1) + N_O(-1) → La_Zr–N_O(-2)", "binding_eV": {"HSE06": -0.37}}], "between_neutral_defects_in_HSE06": {"binding_eV": {"HSE06": 1.95}, "with_their_carriers_in_the_crystal": []}, "further_apart_in_r2SCAN": {"charge": -2, "about": "Some pairings beyond nearest neighbours, on the nearest pair's kinds of site, each relaxed once at its spin, with no search. A negative energy means that it's bound more strongly.", "pairings": [{"sites_apart_Å": 3.88, "energy_above_the_nearest_pair_eV": {"r2SCAN": -0.2}}, {"sites_apart_Å": 4.05, "energy_above_the_nearest_pair_eV": {"r2SCAN": -0.19}}, {"sites_apart_Å": 4.27, "energy_above_the_nearest_pair_eV": {"r2SCAN": -0.18}}, {"sites_apart_Å": 4.4, "energy_above_the_nearest_pair_eV": {"r2SCAN": -0.19}}, {"sites_apart_Å": 4.47, "energy_above_the_nearest_pair_eV": {"r2SCAN": -0.15}}, {"sites_apart_Å": 4.52, "energy_above_the_nearest_pair_eV": {"r2SCAN": -0.03}}, {"sites_apart_Å": 4.63, "energy_above_the_nearest_pair_eV": {"r2SCAN": -0.18}}, {"sites_apart_Å": 4.94, "energy_above_the_nearest_pair_eV": {"r2SCAN": -0.25}}]}}, "stable_charges_in_HSE06": [6, 5, 4, 3, 1, 0, -2], "charge_transition_levels": [{"transition": "(+6/+5)", "above_valence_band_eV": {"HSE06": 0.24, "PBE0": 0.61, "r2SCAN": -0.42, "r2SCAN_in_the_large_cell": -0.47}, "below_conduction_band_in_HSE06_eV": 4.97}, {"transition": "(+5/+4)", "above_valence_band_eV": {"HSE06": 0.82, "PBE0": 1.19, "r2SCAN": -0.07, "r2SCAN_in_the_large_cell": -0.06}, "below_conduction_band_in_HSE06_eV": 4.39}, {"transition": "(+4/+3)", "above_valence_band_eV": {"HSE06": 1.11, "PBE0": 1.49, "r2SCAN": 0.32, "r2SCAN_in_the_large_cell": 0.32}, "below_conduction_band_in_HSE06_eV": 4.1}, {"transition": "(+3/+1)", "above_valence_band_eV": {"HSE06": 1.62, "PBE0": 2.0, "r2SCAN": 0.83, "r2SCAN_in_the_large_cell": 0.85}, "below_conduction_band_in_HSE06_eV": 3.59}, {"transition": "(+1/0)", "above_valence_band_eV": {"HSE06": 2.04, "PBE0": 2.43, "r2SCAN": 1.41, "r2SCAN_in_the_large_cell": 1.41}, "below_conduction_band_in_HSE06_eV": 3.17}, {"transition": "(0/-2)", "above_valence_band_eV": {"HSE06": 2.29, "PBE0": 2.67, "r2SCAN": 1.51, "r2SCAN_in_the_large_cell": 1.52}, "below_conduction_band_in_HSE06_eV": 2.92}], "levels_of_metastable_charges_between": [{"transition": "(+3/+2)", "above_valence_band_eV": {"HSE06": 1.75, "r2SCAN": 0.97}, "below_conduction_band_in_HSE06_eV": 3.45}, {"transition": "(+2/+1)", "above_valence_band_eV": {"HSE06": 1.49, "r2SCAN": 0.7}, "below_conduction_band_in_HSE06_eV": 3.72}, {"transition": "(0/-1)", "above_valence_band_eV": {"HSE06": 2.52, "r2SCAN": 1.63}, "below_conduction_band_in_HSE06_eV": 2.68}, {"transition": "(-1/-2)", "above_valence_band_eV": {"HSE06": 2.05, "r2SCAN": 1.4}, "below_conduction_band_in_HSE06_eV": 3.16}], "parts_alone": {"La_Zr": {"stable_charges_in_HSE06": [2, 1, 0, -1], "charge_transition_levels": [{"transition": "(+2/+1)", "above_valence_band_eV": {"HSE06": 0.28, "PBE0": 0.66}, "below_conduction_band_in_HSE06_eV": 4.93}, {"transition": "(+1/0)", "above_valence_band_eV": {"HSE06": 0.36, "PBE0": 0.74, "r2SCAN": -0.12, "r2SCAN_in_the_large_cell": -0.11}, "below_conduction_band_in_HSE06_eV": 4.85}, {"transition": "(0/-1)", "above_valence_band_eV": {"HSE06": 0.73, "PBE0": 1.11, "r2SCAN": 0.16, "r2SCAN_in_the_large_cell": 0.18}, "below_conduction_band_in_HSE06_eV": 4.47}]}, "N_O": {"stable_charges_in_HSE06": [5, 4, 2, -1], "charge_transition_levels": [{"transition": "(+5/+4)", "above_valence_band_eV": {"HSE06": 0.85, "PBE0": 1.22, "r2SCAN": 0.12, "r2SCAN_in_the_large_cell": 0.12}, "below_conduction_band_in_HSE06_eV": 4.36}, {"transition": "(+4/+2)", "above_valence_band_eV": {"HSE06": 1.48, "PBE0": 1.86, "r2SCAN": 0.67, "r2SCAN_in_the_large_cell": 0.66}, "below_conduction_band_in_HSE06_eV": 3.73}, {"transition": "(+2/-1)", "above_valence_band_eV": {"HSE06": 1.81, "PBE0": 2.2, "r2SCAN": 1.06, "r2SCAN_in_the_large_cell": 1.06}, "below_conduction_band_in_HSE06_eV": 3.4}], "levels_of_metastable_charges_between": [{"transition": "(+4/+3)", "above_valence_band_eV": {"HSE06": 1.65, "PBE0": 2.02, "r2SCAN": 0.79, "r2SCAN_in_the_large_cell": 0.78}, "below_conduction_band_in_HSE06_eV": 3.56}, {"transition": "(+3/+2)", "above_valence_band_eV": {"HSE06": 1.32, "PBE0": 1.7, "r2SCAN": 0.56, "r2SCAN_in_the_large_cell": 0.54}, "below_conduction_band_in_HSE06_eV": 3.89}, {"transition": "(+2/+1)", "above_valence_band_eV": {"HSE06": 1.93, "PBE0": 2.33, "r2SCAN": 1.24, "r2SCAN_in_the_large_cell": 1.23}, "below_conduction_band_in_HSE06_eV": 3.27}, {"transition": "(+1/0)", "above_valence_band_eV": {"HSE06": 1.98, "PBE0": 2.35, "r2SCAN": 1.06, "r2SCAN_in_the_large_cell": 1.08}, "below_conduction_band_in_HSE06_eV": 3.22}, {"transition": "(0/-1)", "above_valence_band_eV": {"HSE06": 1.52, "PBE0": 1.91, "r2SCAN": 0.86, "r2SCAN_in_the_large_cell": 0.87}, "below_conduction_band_in_HSE06_eV": 3.69}]}}, "states": [{"method": "HSE06", "charge": 6, "stable_for_fermi_levels_eV": [0.0, 0.24], "net_spin_μB": 0, "structure": "One La lies on a 7-fold site of Zr, with 7 O at 2.21 to 3.09 Å and 1 N at 3.21 Å. One N lies between the sites, with 3 O at 1.23 to 1.24 Å and 1 Zr at 2.60 Å. One O lies between the sites, with 1 N at 1.23 Å, 3 O at 2.15 to 2.58 Å, 1 Zr at 2.24 Å and 1 La at 3.09 Å. A 3-fold site of O is empty, 4.68 Å from the La, 2.30 Å from the N and 1.62 Å from the O. A 3-fold site of O is empty, 2.17 Å from the La, 2.36 Å from the N and 1.49 Å from the O. The two empty sites are 2.85 Å apart.", "energy_eV": {"HSE06": -1887.444}, "of_which_Kumagai_Oba_correction_eV": 3.27, "nearest_atoms": ["La 1.08 2.27 0.36", "N -0.20 -0.20 -1.26", "O -0.20 -0.51 -0.07", "O -0.32 -1.04 -2.14", "O 0.09 0.96 -1.60", "O 1.96 3.66 1.83", "O -0.94 3.06 -0.11", "Zr -2.24 -0.53 0.86", "Zr 1.32 -3.25 0.30", "O -2.74 -1.72 -0.82", "O 2.33 3.71 -0.97", "O 0.30 -3.62 -1.53", "Zr 0.75 -0.23 3.05", "Zr -1.53 -3.03 -1.97", "O 2.11 0.88 1.97", "O -1.00 -1.23 2.28", "O 2.72 0.92 -0.89", "Zr 2.05 -0.13 -2.57", "O -2.53 0.90 -0.70", "O -0.13 -4.50 0.99", "O -0.51 1.29 3.50", "O 2.23 -1.62 -1.01", "O 1.75 -1.72 1.65"]}, {"method": "HSE06", "charge": 5, "stable_for_fermi_levels_eV": [0.24, 0.82], "net_spin_μB": 1, "structure": "One La lies on a 7-fold site of Zr, with 7 O at 2.22 to 3.05 Å and 1 N at 3.25 Å. One N lies between the sites, with 3 O at 1.31 Å and 2 Zr at 2.61 to 2.82 Å. One O lies between the sites, with 1 N at 1.31 Å, 1 Zr at 2.18 Å, 3 O at 2.21 to 2.62 Å and 1 La at 3.05 Å. A 3-fold site of O is empty, 4.61 Å from the La, 2.34 Å from the N and 1.60 Å from the O. A 3-fold site of O is empty, 2.11 Å from the La, 2.45 Å from the N and 1.53 Å from the O. The two empty sites are 2.85 Å apart. Its largest moments, in μB, are 0.50 on N, 0.16 on O, 0.15 on O and 0.12 on O.", "energy_eV": {"HSE06": -1887.205}, "of_which_Kumagai_Oba_correction_eV": 2.338, "nearest_atoms": ["La 1.11 2.21 0.36", "N -0.36 -0.16 -1.31", "O -0.16 -0.53 -0.07", "O 0.13 1.01 -1.64", "O -0.14 -1.07 -2.23", "Zr -2.14 -0.50 0.85", "O -0.88 3.10 -0.07", "O 1.98 3.66 1.84", "Zr 1.35 -3.22 0.33", "O -2.71 -1.67 -0.82", "Zr -1.46 -2.96 -1.96", "O 2.36 3.70 -0.95", "Zr 0.80 -0.23 3.08", "O 2.17 0.89 2.01", "O 0.35 -3.66 -1.50", "O -0.94 -1.21 2.33", "O 2.78 0.90 -0.84", "O -2.53 0.95 -0.67", "Zr 1.98 -0.14 -2.47", "O -0.09 -4.48 1.02", "O -0.45 1.32 3.52", "O 2.31 -1.63 -0.95", "O -2.01 1.04 -3.32", "O 1.82 -1.71 1.70", "O -2.42 -4.31 -0.72"]}, {"method": "HSE06", "charge": 4, "stable_for_fermi_levels_eV": [0.82, 1.11], "net_spin_μB": 0, "structure": "One La lies on a 7-fold site of Zr, with 6 O at 2.22 to 2.54 Å. One N lies between the sites, with 3 O at 1.38 to 1.41 Å and 3 Zr at 2.70 to 2.71 Å. One O lies between the sites, with 1 N at 1.41 Å, 3 Zr at 2.14 to 2.84 Å and 4 O at 2.24 to 2.75 Å. A 3-fold site of O is empty, 4.57 Å from the La, 2.27 Å from the N and 1.17 Å from the O. A 3-fold site of O is empty, 2.10 Å from the La, 2.72 Å from the N and 1.99 Å from the O. The two empty sites are 2.85 Å apart.", "energy_eV": {"HSE06": -1886.389}, "of_which_Kumagai_Oba_correction_eV": 1.553, "nearest_atoms": ["La 1.19 2.31 0.40", "N -0.54 -0.23 -1.41", "O -0.21 -0.83 -0.18", "O 0.14 0.97 -1.47", "O 0.03 -1.05 -2.39", "Zr -2.03 -0.39 0.85", "Zr 1.38 -3.05 0.38", "O -0.78 3.25 0.00", "O 2.05 3.79 1.90", "Zr -1.38 -2.77 -1.88", "O 2.44 3.82 -0.88", "Zr 0.87 -0.10 3.16", "O 2.25 1.02 2.09", "O -0.86 -1.07 2.40", "O 2.87 1.03 -0.76", "O 0.41 -3.58 -1.43", "O -2.79 -1.56 -0.76", "O -2.49 1.12 -0.57", "O -0.02 -4.34 1.11", "O -0.37 1.46 3.61", "Zr 1.98 0.00 -2.35", "O -1.94 1.19 -3.25", "O 2.42 -1.50 -0.87", "O 1.90 -1.56 1.78", "O -2.28 -1.52 -3.44", "O -2.35 -4.15 -0.63"], "next_state_found": {"method": "HSE06", "higher_by_eV": {"HSE06": 0.07}, "net_spin_μB": 0, "structure": "One La lies on a 7-fold site of Zr, with 6 O at 2.21 to 2.61 Å. One N lies between the sites, with 2 O at 1.25 to 1.26 Å and 3 Zr at 2.68 to 2.84 Å. A 3-fold site of O is empty, 2.17 Å from the La and 2.93 Å from the N. Those two atoms are 3.75 Å apart. Of the host's other atoms, these have drawn apart: O–Zr from 2.07 to 2.70 Å."}}, {"method": "HSE06", "charge": 3, "stable_for_fermi_levels_eV": [1.11, 1.62], "net_spin_μB": 1, "structure": "One La lies on a 7-fold site of Zr, with 6 O at 2.22 to 2.43 Å and 1 N at 3.01 Å. One N lies between the sites, with 2 O at 1.33 to 1.35 Å, 2 Zr at 2.55 to 2.57 Å and 1 La at 3.01 Å. A 3-fold site of O is empty, 2.30 Å from the La and 2.25 Å from the N. Those two atoms are 3.01 Å apart. Its largest moments, in μB, are 0.65 on N, 0.15 on O and 0.13 on O.", "energy_eV": {"HSE06": -1885.277}, "of_which_Kumagai_Oba_correction_eV": 0.932, "nearest_atoms": ["La 0.56 1.23 0.90", "N -0.38 -1.54 0.19", "O -0.65 -0.82 1.28", "O -0.92 -2.76 0.40", "O 1.42 2.63 2.38", "O -1.45 2.03 0.40", "Zr 1.13 -1.39 -1.86", "O 1.81 2.65 -0.45", "O 2.05 -0.21 -0.31", "O 0.13 -0.35 -3.38", "Zr -2.24 1.55 -1.42", "O 1.67 -0.15 2.57", "O -0.64 -2.44 -2.18", "O 1.76 -2.82 -0.40", "Zr -2.67 -1.63 1.35", "O -0.70 2.73 -2.09", "O 1.24 -2.79 2.23", "O -2.62 -0.04 -2.74"], "next_state_found": {"method": "HSE06", "higher_by_eV": {"HSE06": 0.03}, "net_spin_μB": 1, "structure": "One O lies between the sites, with 1 N at 1.31 Å, 2 Zr at 2.22 to 2.81 Å, 4 O at 2.24 to 2.73 Å and 1 La at 2.55 Å. One La lies on a 7-fold site of Zr, with 6 O at 2.23 to 2.55 Å and 1 N at 2.71 Å. One N lies between the sites, with 2 O at 1.31 to 1.35 Å, 1 Zr at 2.28 Å and 1 La at 2.71 Å. A 3-fold site of O is empty, 1.08 Å from the O, 2.27 Å from the La and 2.28 Å from the N. A 3-fold site of O is empty, 2.18 Å from the O, 2.15 Å from the La and 1.28 Å from the N. The two empty sites are 2.80 Å apart. Its largest moments, in μB, are 0.55 on N, 0.22 on O and 0.13 on O."}}, {"method": "HSE06", "charge": 2, "stable_for_fermi_levels_eV": null, "net_spin_μB": 0, "structure": "One La lies on a 7-fold site of Zr, with 6 O at 2.23 to 2.48 Å and 1 N at 2.84 Å. One N lies between the sites, with 2 O at 1.42 to 1.45 Å, 2 Zr at 2.16 to 2.65 Å and 1 La at 2.84 Å. A 3-fold site of O is empty, 2.10 Å from the La and 2.20 Å from the N. Those two atoms are 2.84 Å apart.", "energy_eV": {"HSE06": -1883.523}, "of_which_Kumagai_Oba_correction_eV": 0.449}, {"method": "HSE06", "charge": 1, "stable_for_fermi_levels_eV": [1.62, 2.04], "net_spin_μB": 1, "structure": "One La lies on a 7-fold site of Zr, with 6 O at 2.25 to 2.44 Å and 1 N at 2.94 Å. One N lies 0.80 Å from a 3-fold site of O, with 1 O at 1.37 Å, 2 Zr at 2.18 to 2.31 Å and 1 La at 2.94 Å. Those two atoms are 2.94 Å apart. Its largest moments, in μB, are 0.76 on N and 0.14 on O.", "energy_eV": {"HSE06": -1882.036}, "of_which_Kumagai_Oba_correction_eV": 0.142, "nearest_atoms": ["La 0.38 0.40 1.36", "N -0.38 -0.40 -1.36", "O -0.21 -0.76 -2.67", "Zr 1.04 -2.05 -1.26", "O -1.53 1.48 0.85", "O -0.80 -1.38 2.07", "O 1.22 1.93 2.86", "Zr -2.27 0.85 -0.96", "O 2.04 -0.93 0.25", "O 1.64 1.98 0.05", "O 1.61 -0.81 3.09", "O -0.82 -2.97 -1.59", "O -2.85 -0.73 -2.27", "O -0.88 2.24 -1.62", "O 2.37 -0.76 -2.36"], "next_state_found": {"method": "HSE06", "higher_by_eV": {"HSE06": 0.16}, "net_spin_μB": 1, "structure": "One N lies between the sites, with 1 O at 1.35 Å, 2 Zr at 2.18 to 2.80 Å and 1 La at 2.60 Å. One La lies on a 7-fold site of Zr, with 6 O at 2.24 to 2.42 Å and 1 N at 2.60 Å. A 3-fold site of O is empty, 1.12 Å from the N and 2.01 Å from the La. Those two atoms are 2.60 Å apart. Its largest moments, in μB, are 0.69 on N and 0.20 on O."}}, {"method": "HSE06", "charge": 0, "stable_for_fermi_levels_eV": [2.04, 2.29], "net_spin_μB": 0, "structure": "One La lies on a 7-fold site of Zr, with 6 O at 2.25 to 2.45 Å and 1 N at 2.48 Å. One N lies 0.66 Å from a 4-fold site of O, with 1 O at 1.49 Å, 3 Zr at 2.10 to 2.38 Å and 1 La at 2.48 Å. Those two atoms are 2.48 Å apart.", "energy_eV": {"HSE06": -1879.994}, "of_which_Kumagai_Oba_correction_eV": 0, "nearest_atoms": ["La -0.62 -0.75 -0.77", "N 0.62 0.75 0.77", "O 1.87 1.17 1.45", "Zr 1.72 1.86 -0.64", "Zr 1.13 -0.65 2.34", "O -2.53 0.31 -1.31", "O -1.87 -2.55 -0.10", "Zr -1.00 2.18 1.76", "O 1.04 -2.06 -1.93", "O -1.45 -1.58 -2.89", "O 0.60 0.81 -2.20", "O 0.53 -2.10 0.92", "O 0.51 3.38 0.72", "O -0.42 0.64 3.22"], "next_state_found": {"method": "HSE06", "higher_by_eV": {"HSE06": 0.1}, "net_spin_μB": 0, "structure": "One N lies 0.92 Å from a 3-fold site of O, with 1 O at 1.51 Å, 3 Zr at 2.07 to 2.76 Å and 1 La at 2.59 Å. One La lies 0.33 Å from a 7-fold site of Zr, with 7 O at 2.23 to 3.27 Å and 1 N at 2.59 Å. Those two atoms are 2.59 Å apart."}}, {"method": "HSE06", "charge": -1, "stable_for_fermi_levels_eV": null, "net_spin_μB": 1, "structure": "One La lies on a 7-fold site of Zr, with 6 O at 2.25 to 2.46 Å and 1 N at 2.44 Å. One N lies on a 4-fold site of O, with 3 Zr at 2.19 to 2.28 Å, 1 La at 2.44 Å and 5 O at 2.60 to 2.84 Å. Those two atoms are 2.44 Å apart. Its largest moments, in μB, are 0.81 on N.", "energy_eV": {"HSE06": -1877.47}, "of_which_Kumagai_Oba_correction_eV": 0.015}, {"method": "HSE06", "charge": -2, "stable_for_fermi_levels_eV": [2.29, 5.21], "net_spin_μB": 0, "structure": "One La lies on a 7-fold site of Zr, with 6 O at 2.26 to 2.46 Å and 1 N at 2.42 Å. One N lies on a 4-fold site of O, with 3 Zr at 2.06 to 2.15 Å, 1 La at 2.42 Å and 2 O at 2.53 to 2.57 Å. Those two atoms are 2.42 Å apart.", "energy_eV": {"HSE06": -1875.422}, "of_which_Kumagai_Oba_correction_eV": 0.179, "nearest_atoms": ["La -0.64 -0.80 0.64", "N 0.64 0.80 -0.64", "Zr -0.14 2.14 -1.99", "Zr 2.04 -0.41 -1.58", "Zr 1.66 1.73 1.00", "O -2.59 0.26 0.22", "O -1.84 -2.61 1.39", "O 0.19 0.74 2.19", "O -1.47 -1.62 -1.46", "O 1.06 -2.12 -0.47", "O 0.60 -2.02 2.38", "O 2.92 0.24 0.31", "O 0.98 3.33 -0.35", "O 0.94 0.60 -3.30"], "next_state_found": {"method": "HSE06", "higher_by_eV": {"HSE06": 0.05}, "net_spin_μB": 0, "structure": "One La lies on a 7-fold site of Zr, with 6 O at 2.27 to 2.45 Å and 1 N at 2.33 Å. One N lies on a 4-fold site of O, with 3 Zr at 2.07 to 2.12 Å, 1 La at 2.33 Å and 3 O at 2.49 to 2.66 Å. Those two atoms are 2.33 Å apart."}}], "search": {"charges_tried": [-4, -3, -2, -1, 0, 1, 2, 3, 4, 5, 6, 7, 8], "r2SCAN_relaxations_in_the_small_cell": 741, "r2SCAN_relaxations_in_the_main_cell": 84, "HSE06_relaxations": 50}, "host_crystal": {"lattice": "relaxed in r²SCAN", "primitive_cell_Å": ["5.1540 0.0000 -0.0098", "0.0000 5.2256 0.0000", "-0.8618 0.0000 5.2606"], "atoms_Å": ["Zr 0.9036 0.2201 1.5249", "Zr 3.3885 5.0055 3.7259", "Zr 3.8195 2.8328 1.0956", "Zr 0.4727 2.3927 4.1552", "O -0.1904 3.8812 2.7459", "O 4.4826 1.3444 2.5049", "O 4.0516 1.2684 5.1352", "O 0.2405 3.9572 0.1156", "O 1.6574 0.8734 3.4432", "O 2.6348 4.3522 1.8076", "O 2.2039 3.4861 4.4379", "O 2.0883 1.7394 0.8129"], "static_permittivity_in_r2SCAN_xx_yy_zz": [22.5, 21.0, 16.8], "supercells": {"small": {"atoms": 72, "nearest_image_Å": 9.6}, "main": {"atoms": 144, "nearest_image_Å": 12.5, "matrix": [[-1, -2, -1], [1, -2, 1], [-2, 1, 1]], "k_point": [0.23, -0.23, 0.208]}, "large": {"atoms": 288, "nearest_image_Å": 16}}}, "notes_on_the_results": {"notes_with_values_in_HSE06_unless_they_name_another_method": ["La_Zr–N_O(+6) has more of the host's atoms off their sites than at -2, so its further carriers may be held by the rearranged host as much as by the defect.", "La_Zr–N_O(+6) has a charge correction of 3.3 eV, so its energy is less sure.", "La_Zr–N_O(+6) fits a point charge poorly, so its correction may be off by 0.3 eV, by a rough estimate.", "La_Zr–N_O(+5) has more of the host's atoms off their sites than at -2, so its further carriers may be held by the rearranged host as much as by the defect.", "La_Zr–N_O(+5) fits a point charge poorly, so its correction may be off by 0.2 eV, by a rough estimate.", "La_Zr–N_O(+4) has more of the host's atoms off their sites than at -2, so its further carriers may be held by the rearranged host as much as by the defect.", "La_Zr(+1) has a state in which atoms of the host have joined or left their sites to take the further holes, which isn't counted. It would lie under the less positive charges for a Fermi level below 1.02 eV. The state that is given lies 0.96 eV above it.", "La_Zr(+2) has a state in which atoms of the host have joined or left their sites to take the further holes, which isn't counted. It would lie under the less positive charges for a Fermi level below 0.73 eV. The state that is given lies 0.82 eV above it.", "In HSE06 the host traps a hole by itself, 0.17 eV from the band's edge, so a further one that a defect holds no more than 0.05 eV deeper isn't counted."]}, "run_times": ["search of many r²SCAN relaxations, four at a time, in the small cell, 15 runs (72 atoms): 728 to 2,107 s each on 16 vCPUs (AMD EPYC).", "r²SCAN relaxation, in the main cell, 93 runs: 39 to 726 s each on 8 vCPUs (AMD EPYC, Intel Xeon).", "HSE06 band edges, in the primitive cell (12 atoms): 15 s on 32 vCPUs (AMD EPYC).", "r²SCAN band edges, in the primitive cell, 2 runs (12 atoms): 4 to 33 s each on 32 vCPUs (AMD EPYC).", "HSE06 relaxation, in the main cell, 51 runs: 6 to 27 s each on one H100.", "r²SCAN relaxation, in the large cell, 8 runs: 4 to 11 s each on one H100.", "PBE0 relaxation, in the main cell, 8 runs: 6 to 12 s each on one H100.", "PBE0 band edges, in the primitive cell (12 atoms): 13 s on 32 vCPUs (AMD EPYC)."]}